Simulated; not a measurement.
{"formula": "Ba2Mg2Bi3", "space_group": "C2/m", "property": "band gap", "method": {"name": "HSE06, without phonons or spin–orbit coupling, but for the values that name the coupling", "program": "dft", "known_error": "In our tests on 27 semiconductors to which it gave under 1 eV, HSE06 missed the measured gap by 0.2 eV on average."}, "notes": ["HSE06's band edges were sought on its k-mesh, at points where the ground state's bands lie at or near their edges, and where its own levels pointed to a narrower gap. So a place that symmetry doesn't fix is usually taken from those bands, and is only rough.", "The change that spin–orbit coupling makes to the gap is from HSE06 made self-consistent with it.", "The gap with the coupling is the one to compare with measurement.", "In our tests on 16 gaps under 4 eV, HSE06 with the coupling was 0.2 eV narrower than measured on average, and it can be 1 eV narrower in an ionic crystal.", "Coordinates of k are in the reciprocal axes of the conventional cell.", "The remaining notes are on the crystal's structure and ground state.", "The ground state's two gaps alone don't show whether spin–orbit coupling has inverted the bands."], "caution": "Some of these results are doubtful; see the notes after them.", "values": {"band_gap_eV": 0.45, "gap_type": "indirect", "valence_top_at": "near k = (0.53, 0, 0.13)", "conduction_bottom_at": "near k = (0.12, 0, 0.24)", "least_direct_gap_eV": 0.52, "least_direct_gap_at": "near k = (0.19, 0, 0.22)", "band_gap_with_spin_orbit_eV": 0.14, "gap_type_with_spin_orbit": "direct, or nearly so", "least_direct_gap_with_spin_orbit_eV": 0.14}, "structure": {"cell": {"a": 18.401, "b": 4.911, "c": 13.713, "beta": 126.1}, "sites": [["Ba", "4i", 0.1052, 0, 0.4526], ["Ba", "4i", 0.2344, 0, 0.8361], ["Mg", "4i", 0.0852, 0, 0.1536], ["Mg", "4i", 0.4641, 0, 0.1851], ["Bi", "4i", 0.1131, 0, 0.9614], ["Bi", "4i", 0.3437, 0, 0.6944], ["Bi", "4i", 0.4202, 0, 0.3686]], "relaxed_in": "r²SCAN+rVV10", "starting_structure": "a calculated one from the Alexandria database"}, "ground_state": {"method": "r²SCAN+rVV10", "program": "dft", "energy_above_hull_meV_per_atom": 3, "band_gap_eV": 0.28, "band_gap_with_spin_orbit_eV": 0.06, "magnetic_order": "none"}, "notes_on_the_results": {"notes": ["At their nearest, the two edges' k-points lie 0.15 Å⁻¹ apart.", "In so narrow a gap the coupling may have inverted the bands, which this calculation doesn't check."]}, "run_times": {"this_property": ["HSE06 single point with band energies, 6 runs (14 atoms): from 23 s (36 k-points, bands at 10 k-points) to 31 s (24 k-points, bands at 9 k-points) on 32 vCPUs (AMD EPYC), summing to 2.7 min.", "HSE06 single point with band energies, 3 runs (14 atoms, 10 k-points): from 13 s (bands at 9 k-points) to 26 s (bands at 10 k-points) on 16 vCPUs (AMD EPYC), summing to 60 s.", "HSE06+SOC single point with band energies, 3 runs (14 atoms, 24 k-points): from 4.1 min (bands at 5 k-points) to 6.1 min (bands at 10 k-points) on 16 vCPUs (AMD EPYC), summing to 15 min.", "Together these used 5.8 vCPU-hours."]}}